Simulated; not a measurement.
{"molecule": "RuOCl4", "what": "The cross section and rate for the ionisation of tetrachlorooxoruthenium by electrons, with its polarisability, in the gas", "formula": "Cl4ORu", "about": "Each species is calculated as one molecule in vacuum, in its lowest form found. Molecules are chosen to fill series, and some have never been made.", "series": ["The ions of MOCl4, in the gas", "The ions of Ru(O)X4, in the gas", "The ions of RuOClₙ, in the gas"], "method": {"structure": "The lowest form found of the neutral, a singlet, from starts that the learned potential OrbMol-v2 proposed. It was relaxed in ωB97X-D3(BJ), in PySCF.", "cross_section": "The binary-encounter-Bethe (BEB) model of Kim and Rudd (Phys. Rev. A 50, 3954), a formula with no fitted constant, on the binding and kinetic energies of Hartree–Fock orbitals from PySCF 2.15.1. Those are in def2-TZVP. The level with the largest share (94%) of the orbital that ωB97X-D3(BJ)'s ion lacks is moved to ωB97M-V's vertical ionisation energy, as is any that lies above that, and the others keep Hartree–Fock's energies, which are often too deep. The rates depend strongly on those levels, so they're rougher than the peak. It's the total over all the ions that a collision gives, but leaves out excitation followed by autoionisation. Orbitals of like energies are listed together. Atoms beyond Ne have that basis uncontracted, and SBKJC core potentials, after Huo and Kim (Chem. Phys. Lett. 319, 576). Ionisation from those cores is left out.", "on_G₀W₀'s_levels": "The same sum, on ωB97X-D3(BJ)'s orbitals in that basis, with their binding energies from PySCF's G₀W₀ (density-fitted, by analytic continuation), and with no level moved. Each estimates a band of the photoelectron spectrum, without spin–orbit coupling, though beyond about 20 eV a real band often breaks up into satellites. Levels that DFT puts deeper than 40 eV only keep DFT's energies, and are marked so. A level's make-up is Löwdin's, in the free atoms' orbitals.", "dipole_and_polarisability": "ωB97M-V without its VV10 term, in PySCF, with all electrons in x2c-TZVPPall and diffuse functions. The polarisability is the electronic part alone, from the dipole in small static fields."}, "checks_against_measurements": ["On 1 measured peak cross section of a transition metal's compound, BEB on Hartree–Fock's levels is off by 0.30 Å² (2.0%), but that is too few to judge. BEB on G₀W₀'s levels is off by 9.7%.", "The rates, and the cross sections away from the peak, aren't checked.", "On 23 measured first photoelectron bands of transition metals' compounds (mostly closed shells), G₀W₀ is off by a mean of 0.25 eV (2.6%) and at most 0.7 eV, which passes the limit of 5% that was set beforehand. Their deeper levels aren't checked.", "On 16 measured polarisabilities (of hydrides, halides, three metallocenes and OsO4), ωB97M-V is off by a mean of 0.31 Å³ (3.6%), which passes the limit of 6% that was set beforehand, as do its trends. It had no case like this one, so this counts as unchecked."], "vertical_ionisation_energy_eV": {"ωB97M-V": 10.88, "PBE0-D3(BJ)": 10.41, "r²SCAN-D4": 10.05, "B2GP-PLYP-D3(BJ)": 10.42, "CCSD(T)": 10.66}, "Hartree–Fock_orbitals_[binding_eV,kinetic_eV,electrons]": [[11.9, 27.5, 2, "moved to the ionisation energy"], [12.5, 25.6, 2], [12.8, 29.7, 4], [13.3, 25.1, 4], [13.4, 40.2, 2], [14.4, 23.9, 2], [14.9, 30.7, 4], [15.6, 26.3, 2], [17.0, 40.8, 2], [18.9, 57.1, 2], [19.5, 56.2, 4], [20.3, 69.4, 2], [29.9, 16.5, 6], [30.7, 14.5, 2], [38.1, 86.1, 2], [67.5, 60.6, 6], [95.2, 37.7, 2], [565.1, 794.8, 2]], "BEB_cross_section_Å²": {"12 eV": 0.132, "15 eV": 1.42, "20 eV": 5.1, "30 eV": 10.5, "50 eV": 15.3, "70 eV": 16.4, "100 eV": 16.2, "200 eV": 13.1, "500 eV": 7.76, "1000 eV": 4.73}, "its_peak": {"eV": 78, "Å²": 16.5}, "BEB_rate_coefficient_for_Maxwellian_electrons_m³_per_s": {"kT = 2 eV": {"value": 2e-16, "with_the_methods'_highest_and_lowest_ionisation_energies": [2e-16, 2.5e-16]}, "kT = 3 eV": {"value": 2.2e-15, "with_the_methods'_highest_and_lowest_ionisation_energies": [2.2e-15, 2.4e-15]}, "kT = 5 eV": {"value": 1.7e-14, "with_the_methods'_highest_and_lowest_ionisation_energies": [1.7e-14, 1.8e-14]}, "kT = 10 eV": {"value": 1e-13, "with_the_methods'_highest_and_lowest_ionisation_energies": [1e-13, 1.1e-13]}}, "on_G₀W₀'s_levels": {"G₀W₀_levels_[binding_eV,kinetic_eV,electrons,make-up]": [[10.9, 27.8, 2, "100% Cl 3p"], [11.1, 49.1, 2, "63% Cl 3p, 36% Ru 4d"], [11.6, 25.8, 2, "99% Cl 3p"], [11.7, 29.5, 4, "91% Cl 3p"], [12.2, 26.0, 4, "96% Cl 3p"], [13.1, 25.4, 2, "89% Cl 3p"], [13.6, 32.8, 4, "75% Cl 3p"], [14.3, 27.1, 2, "81% Cl 3p"], [15.2, 43.7, 4, "55% Ru 4d, 41% Cl 3p"], [17.0, 57.5, 4, "47% O 2p, 44% Ru 4d"], [17.4, 69.8, 2, "48% O 2p, 35% Ru 4d"], [25.1, 16.7, 6, "94% Cl 3s"], [25.8, 14.6, 2, "82% Cl 3s"], [31.2, 87.5, 2, "82% O 2s"], [58.5, 60.8, 4, "99% Ru 4p", "DFT's"], [60.3, 60.0, 2, "95% Ru 4p", "DFT's"], [82.7, 37.7, 2, "96% Ru 4s", "DFT's"], [527.8, 793.9, 2, "100% O 1s", "DFT's"]], "BEB_cross_section_Å²": {"12 eV": 0.297, "15 eV": 2.64, "20 eV": 7.29, "30 eV": 13.6, "50 eV": 18.7, "70 eV": 19.7, "100 eV": 19.2, "200 eV": 15.2, "500 eV": 8.93, "1000 eV": 5.41}, "its_peak": {"eV": 74, "Å²": 19.7}, "BEB_rate_coefficient_for_Maxwellian_electrons_m³_per_s": {"kT = 2 eV": 3.5e-16, "kT = 3 eV": 3.4e-15, "kT = 5 eV": 2.5e-14, "kT = 10 eV": 1.4e-13}, "agreement": "Its first level, at 10.85 eV, is within 1% of ωB97M-V's vertical ionisation energy. Its peak is 20% above that on Hartree–Fock's levels, and its rate at kT = 3 eV is 59% above theirs."}, "in_ωB97M-V": {"dipole_moment_D": 1.05, "mean_polarisability_Å³": 15.6}, "atoms_in_ωB97X-D3(BJ)_Å": "Ru 0.000 0.000 0.000; O -0.682 -0.652 1.281; Cl -1.601 0.616 -1.430; Cl 0.401 -1.607 -1.499; Cl 2.217 -0.027 0.273; Cl 0.218 2.197 0.342", "run_times": ["ωB97X-D3(BJ) relaxations of a neutral species, with its vibrations, and its single points in four functionals and with spin–orbit coupling, and its ions at that structure, its Hartree–Fock orbitals and its dipole in small fields, in PySCF (6 atoms): 2,047 s on 8 vCPUs (AMD EPYC).", "ωB97X-D3(BJ) single points of a neutral and its cation, with the neutral's Hartree–Fock orbitals and G0W0 levels, in PySCF (6 atoms): 152 s on 4 vCPUs (Intel Xeon)."]}